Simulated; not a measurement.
{"formula": "Ca2CoWO6", "space_group": "R3", "property": "orbital make-up of the electronic states", "method": {"name": "r²SCAN+U (U = 2.3 eV on Co and 3 eV on W), with Löwdin's projections of the states", "program": "our DFT code", "known_error": "In our tests on eleven compounds of Cr to Ni, VASP's U, which acts on other orbitals than our DFT code's, gave the d states 1 to 9 points more of the valence edge, in one made the lowest empty state another band's, and moved the d states' centre up by up to 0.4 eV and the anion's p down by up to 0.6 in the five where those were compared, while another choice of orbitals often changes a share by 10 to 60% of itself."}, "notes": ["Our DFT code projects the states on free atoms' orbitals, made orthogonal by Löwdin's method, and our own script averages over energy, so counts and shares are approximate.", "A shell's centre is the mean energy of the middle 80% of its filled states, over all its element's atoms, and its marks are the means around their 10% and 90% points. Its count includes its share of the bonds, so a formally empty shell has one too.", "What a shell has below the lowest energy that is counted, as in the 2s bands of N, O and F, is left out, so its count can be short.", "Energies are from the valence-band top, and states are counted down to −12 eV. A shell may have gaps between its marks, so its centre is a mean and needn't be a level. Weight in a distant band can pull a mark far out, and the centre too.", "The U lowers the filled states of the shell that it acts on and raises the empty ones, so these figures depend on its size.", "The shares of the highest filled and the lowest empty state are means over any states that are degenerate with them. Those within 0.3 eV can differ, since a flatter band nearby can outweigh that state.", "The rest of the states lies in shells that aren't named, such as most elements' outer s, or in no orbital, as between the atoms. Most metals' empty p shells aren't projected on, so their neighbours' counts and shares take in part of that weight.", "The empty d shell of Ca is projected on for the shares, and not for the counts.", "The d shell of Ca is wide enough to take in part of the neighbours' states, so its weight in the filled states can be too high.", "These states are calculated without spin–orbit coupling, which would split W 5d.", "The remaining notes are on the crystal's structure and ground state.", "In our tests on oxides, the gap in r²SCAN with a U missed measured ones by 0.5 eV on average, and was about as often too wide as too narrow.", "r²SCAN+U can choose the wrong magnetic order, or give one to a crystal that really has none."], "caution": "The crystal's structure or ground state is in some doubt; see the notes after the results.", "values": {"filled_shells": {"Co 3d": {"electrons_per_atom": 7.2, "centre_eV": -2.53, "lower_mark_eV": -5.4, "upper_mark_eV": -0.2}, "W 5d": {"electrons_per_atom": 3.0, "centre_eV": -5.09, "lower_mark_eV": -6.1, "upper_mark_eV": -3.3}, "O 2p": {"electrons_per_atom": 5.1, "centre_eV": -3.11, "lower_mark_eV": -5.6, "upper_mark_eV": -1.2}}, "shares_within_0.3_eV_of_the_valence_band_top_percent": {"Co 3d": 66, "O 2p": 31, "Ca 3d": 1, "W 5d": 1, "the rest": 1}, "shares_within_0.3_eV_of_the_conduction_band_bottom_percent": {"W 5d": 46, "Co 3d": 28, "O 2p": 18, "Ca 3d": 4, "the rest": 5}, "shares_of_the_highest_filled_state_percent": {"Co 3d": 60, "O 2p": 37, "Ca 3d": 1, "the rest": 1}, "shares_of_the_lowest_empty_state_percent": {"W 5d": 42, "Co 3d": 31, "O 2p": 18, "Ca 3d": 3, "the rest": 6}}, "structure": {"cell": {"a": 5.512, "c": 13.493}, "sites": [["Ca", "3a", 0, 0, 0], ["Ca", "3a", 0, 0, 0.5027], ["Co", "3a", 0, 0, 0.2388], ["W", "3a", 0, 0, 0.7358], ["O", "9b", 0.0114, 0.4241, 0.4776], ["O", "9b", 0.0937, 0.7354, 0.3152]], "relaxed_in": "r²SCAN+U (U = 2.3 eV on Co and 3 eV on W)", "starting_structure": "a calculated one from the Materials Project"}, "ground_state": {"method": "r²SCAN+U", "program": "our DFT code", "energy_above_hull_meV_per_atom": 27, "magnetic_order": "antiferromagnetic"}, "notes_on_the_results": {"notes": ["The remaining notes are on the crystal's structure and ground state.", "The crystal lies 27 meV per atom above another structure of this formula, a measured one (COD 7222332) in space group P2_1/c.", "The electrons with a U may settle in several states, and this is the lowest that a search found in this cell."]}, "run_times": {"this_property": ["Our DFT code, r²SCAN+U single point with density of states, 2 runs (20 atoms, 6×6×6 k-mesh, 12×12×12 k-mesh for the density of states, spin-polarised): 3.1 to 3.7 min each on 16 vCPUs (AMD EPYC).", "Of these, the runs added for the analysis of the shells (methods run: r²SCAN+U) used 50 vCPU-minutes.", "Of these, the runs added for the analysis of the band edges (methods run: r²SCAN+U) used 59 vCPU-minutes.", "A calculation may also rest on runs that weren't added for it."]}}